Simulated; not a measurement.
{"formula": "Pd4Pt2Au", "space_group": "C2/m", "property": "electric field gradients and quadrupole couplings", "method": {"name": "r²SCAN", "program": "our DFT code", "known_error": "These runs use our DFT code's usual PAW data, as the ground state did."}, "notes": ["The gradients are for atoms at rest. Vzz is the tensor's principal value of largest size. A coupling is the size of eQVzz/h, for the isotope's tabulated quadrupole moment Q (Stone, IAEA, INDC(NDS)-0833, 2021). A site's number counts its element's sites in the structure's order.", "Spin–orbit coupling is left out, which can move the gradients at and beside Pt and Au. In our tests it moved some heavy elements' by next to nothing, and Bi's in Bi₂Se₃ by over half.", "We haven't compared a gradient at Pt with measurement, so the known error doesn't cover it.", "The gradients are those of the magnetic state, whose order, uneven filling of the orbitals or slight distortion can give a site a gradient or an asymmetry that the structure's symmetry forbids. Where it makes a site's atoms differ, the largest is given. An NQR line leaves out the hyperfine field of that order, which would split it."], "caution": "Some of these results are doubtful; see the notes after them.", "structure": {"cell": {"a": 8.776, "b": 3.939, "c": 6.289, "beta": 98.44}, "sites": [["Pd", "4i", 0.2848, 0, 0.8545], ["Pd", "4i", 0.4289, 0, 0.2893], ["Pt", "4i", 0.1441, 0, 0.4317], ["Au", "2a", 0, 0, 0]], "relaxed_in": "r²SCAN", "starting_structure": "a calculated one from the Alexandria database"}, "values": {"sites": {"Pd1": {"Vzz_1e21_V_per_m2": -1.51, "asymmetry": 0.82, "isotope": "105Pd", "quadrupole_coupling_size_MHz": 24.0, "highest_NQR_line_MHz": 6.55}, "Pd2": {"Vzz_1e21_V_per_m2": -1.34, "asymmetry": 0.94, "isotope": "105Pd", "quadrupole_coupling_size_MHz": 21.4, "highest_NQR_line_MHz": 5.72}, "Pt": {"Vzz_1e21_V_per_m2": -3.58, "asymmetry": 0.03}, "Au": {"Vzz_1e21_V_per_m2": -1.1, "asymmetry": 0.88, "Vzz_axis": "at 51° to its shortest bond (to Pd)", "isotope": "197Au", "quadrupole_coupling_size_MHz": 14.5, "highest_NQR_line_MHz": 8.12}}}, "ground_state": {"method": "r²SCAN", "program": "our DFT code", "energy_above_hull_meV_per_atom": 25, "magnetic_order": "ferromagnetic", "kind_of_order_is_decided_in_this_method": false}, "notes_on_the_results": {"notes": ["By Löwdin's projections in our DFT code, Au's d orbitals hold 9.69 electrons, and dxy + dx²−y² − (dxz + dyz)/2 − dz² is +0.02, with z along the axis of Vzz. These counts move charge from anions to cations, so they compare only between sites with like neighbours, and to about 0.03 electron. A positive imbalance makes Vzz more positive, but uneven p orbitals, which aren't counted, often outweigh it.", "The gradient at Pd1, Pd2 and Pt is what is left of large parts that cancel. In our repeats of gradients over 0.3 × 10²¹ V/m² that passed our other checks, our DFT code's and VASP's sizes differed by over a quarter at 3 of 36 sites of Pd.", "The gradient at Au is less sure than the known error says. Those of linear gold(I) were 11 to 38% too small, and those of square-planar gold(III) up to 1.9 mm/s off, most of all where the measured one is near zero.", "At Pd1, Pd2 and Pt, a coarser mesh of k-points may change the gradient by up to a quarter, or by 0.04 × 10²¹ V/m² where it is small.", "Where the asymmetry is near 1, Vzz's sign and axis say little.", "The remaining notes are on the crystal's structure and ground state.", "The magnetic order is undecided, since the lowest states are too close to rank with confidence. DFT often gives a metal weak moments that the real one lacks, so this one's may not be real.", "The moments vanish in a run with spin–orbit coupling, so the magnetic order that is given may exist only without it."]}, "run_times": {"this_property": ["Our DFT code, r²SCAN single point with electric field gradients (7 atoms, 3,750 k-points, spin-polarised): 3.7 min on 16 vCPUs (Intel Xeon).", "Our DFT code, r²SCAN single point with electric field gradients on a coarser k-mesh as a check (7 atoms, 1,920 k-points, spin-polarised): 78 s on 16 vCPUs (Intel Xeon).", "Our DFT code, r²SCAN single point (7 atoms, 810 k-points, spin-polarised): 51 s on 16 vCPUs (AMD EPYC).", "Together these used 94 vCPU-minutes."]}}